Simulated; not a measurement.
{"formula": "Cr2TiO8", "space_group": "C2/c", "property": "orbital make-up of the electronic states", "method": {"name": "r²SCAN+rVV10, with Löwdin's projections of the states", "program": "our DFT code", "known_error": "In our tests on 61 crystals, our DFT code and VASP agreed within 0.05 eV on a centre and 1 point on a share nine times in ten, but another choice of orbitals often changes a share by 10 to 60% of itself, and typically moves a centre by 0.1 eV, or by 0.3 for an early metal's d and 0.7 for a metal's p."}, "notes": ["Our DFT code projects the states on free atoms' orbitals, made orthogonal by Löwdin's method, and our own script averages over energy, so counts and shares are approximate.", "A shell's centre is the mean energy of the middle 80% of its filled states, over all its element's atoms, and its marks are the means around their 10% and 90% points. Its count includes its share of the bonds, so a formally empty shell has one too.", "What a shell has below the lowest energy that is counted, as in the 2s bands of N, O and F, is left out, so its count can be short.", "Energies are from the valence-band top, and states are counted down to −12 eV. A shell may have gaps between its marks, so its centre is a mean and needn't be a level. Weight in a distant band can pull a mark far out, and the centre too.", "The shares of the highest filled and the lowest empty state are means over any states that are degenerate with them. Those within 0.3 eV can differ, since a flatter band nearby can outweigh that state.", "The rest of the states lies in shells that aren't named, such as most elements' outer s, or in no orbital, as between the atoms. Most metals' empty p shells aren't projected on, so their neighbours' counts and shares take in part of that weight.", "The remaining notes are on the crystal's structure and ground state.", "In a chromate or an alkali metal's vanadate, the gap in r²SCAN+rVV10 can be too wide, as four were by 15 to 23% in our tests."], "values": {"filled_shells": {"Cr 3d": {"electrons_per_atom": 3.8, "centre_eV": -3.52, "lower_mark_eV": -4.3, "upper_mark_eV": -2.2}, "Ti 3d": {"electrons_per_atom": 2.0, "centre_eV": -2.85, "lower_mark_eV": -4.3, "upper_mark_eV": -0.9}, "O 2p": {"electrons_per_atom": 4.6, "centre_eV": -2.03, "lower_mark_eV": -4.0, "upper_mark_eV": -0.2}}, "shares_within_0.3_eV_of_the_valence_band_top_percent": {"O 2p": 97, "Ti 3d": 1, "Cr 3d": 1, "the rest": 1}, "shares_within_0.3_eV_of_the_conduction_band_bottom_percent": {"Cr 3d": 47, "O 2p": 27, "Ti 3d": 22, "the rest": 4}, "shares_of_the_highest_filled_state_percent": {"O 2p": 98, "Ti 3d": 1, "the rest": 1}, "shares_of_the_lowest_empty_state_percent": {"Cr 3d": 47, "O 2p": 27, "Ti 3d": 22, "the rest": 5}}, "structure": {"cell": {"a": 13.243, "b": 6.523, "c": 9.57, "beta": 133.04}, "sites": [["Cr", "8f", 0.0881, 0.2486, 0.0346], ["Ti", "4e", 0, 1.02, 0.25], ["O", "8f", 0.0647, 0.2306, 0.6801], ["O", "8f", 0.0809, 0.2025, 0.2037], ["O", "8f", 0.1614, 0.056, 1.0136], ["O", "8f", 0.1547, 0.4627, 0.067]], "relaxed_in": "r²SCAN+rVV10", "starting_structure": "a calculated one from the Alexandria database"}, "ground_state": {"method": "r²SCAN+rVV10", "program": "our DFT code", "energy_above_hull_meV_per_atom": 92, "magnetic_order": "none"}, "run_times": {"this_property": ["Our DFT code, r²SCAN+rVV10 single point with density of states (22 atoms, 5×5×5 k-mesh, 10×10×10 k-mesh for the density of states): 67 s on 16 vCPUs (AMD EPYC)."]}}